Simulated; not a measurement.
{"fragment": "F", "formula": "F", "covered_by": "F*, 18 in the cell, or 13.2 a nm²", "face": "C54-TiSi₂(111)", "about": "Part of a network of reactions for the thermal atomic layer deposition of TiSi2 on itself. The slab was cut from the crystal at rev-vdW-DF2's lattice (a = 4.805, b = 8.267, c = 8.541 Å), and is 6.9 Å thick, with its lowest 42% of atoms held and Si outermost. In rev-vdW-DF2 it had the lowest surface energy of 26 endings of 9 low-index faces that aren't polar, each in its smallest cell, at chemical potentials midway between those of the film's equilibria with its two neighbouring solids. In rev-vdW-DF2's tests of this slab with Cl, CO and an adatom, a finer k-mesh than the energies' moved an energy of adsorption by up to 0.01 eV (1.1%), a wider cell (where the site was the same) by 0.006 eV (0.5%), and more held layers by 0.04 eV (3.5%), where the percentages are of those energies' mean size. The film is taken to be this form of the crystal, though it may grow in another, or be amorphous.", "method": "Plane-wave PAW DFT in our DFT code. rev-vdW-DF2 made the structures and vibrations, from starts that learned potentials proposed, and r²SCAN+rVV10, optB88-vdW and RPBE are single points on those structures. optB88-vdW is close kin to rev-vdW-DF2, so their agreement shows little. RPBE has no dispersion, so it binds large fragments too weakly, to the slab and to each other. A star marks what is adsorbed. Energies are electronic, with no zero-point energy unless they say so. PET-MAD ran with D3 dispersion. The slab is Ti24Si48, with its lowest 30 atoms held, in a cell of 1.36 nm² by 22.5 Å, with a dipole correction. Its k-mesh is 2×2 shifted for structures and 3×3 for energies, which are extrapolated from a Gaussian smearing of 0.2 eV. Each energy had a search for lower electronic states. rev-vdW-DF2's also tested for a magnet, and the other methods have spin only where it found one. In a bond or a structure the slab's atoms are marked (s) and the layer's (l), and z is from the slab's highest atom under the layer alone. Atoms count as bonded within 1.22 times the sum of their covalent radii plus 0.1 Å, and hollows of different stacking aren't told apart. Wavenumbers are with the slab held still, so by the reduced mass the stretch of a bond to one of its atoms is too low, by up to about half where that atom is much the lighter. The layer is held still too, so the stretch of a heavy atom's bond to one of its light atoms can be several times too low. The layer's copies are spectators, and whatever the equation names is added to them. Every structure has that same count, which stay whole on the slab but are arranged anew, and its energy is taken against the layer alone, as its own search arranged it, which needn't be the lowest way. What is added can squeeze the spectators into the rest of a small cell, which can cost more than on a wide face at this coverage. Only a metal atom that is added, bare or in a complex, may bond to spectators, and not if one of its ligands is their like. Any other bond to one counts as another species, and so as another step. Whether such a layer would form, or last at a process's temperature, isn't tested here.", "the_layer_alone_in_rev-vdW-DF2": {"copies_by_their_bonds": {"F to 1 Si and 1 Ti": 10, "F to 1 Si": 8}, "it_rebuilds_the_face": "It moves atoms of the slab by up to about 1.6 Å."}, "known_errors": ["Against 9 binding energies of H, O and small molecules on Ru, Rh and Ir, derived from measurements, the mean absolute error was 0.33 eV (29% of the mean size) in rev-vdW-DF2, 0.49 (43%) in r²SCAN+rVV10, 0.33 (29%) in optB88-vdW and 0.29 (25%) in RPBE. In rev-vdW-DF2, all of them were too strong. RPBE's error is mostly that of NH₃ and two alkanes, which it binds too weakly or not at all. In rev-vdW-DF2, 7 differences between them of over 0.2 eV (0.61 on average) were 25% off, and 100% had the right sign. So rev-vdW-DF2 missed our pass mark (0.2 eV and 25%, with differences under 50% off and 85% right in sign). Trends between faces are barely tested. No measured case had a halogen, a precursor or a large ligand, or was on Mo or a compound.", "That check is of clean faces. Among spectators only two values were checked, water's binding among O on Ru and CO's barrier to burning among O on Rh (with 0.44 of a layer, against the measured 0.5), and the mean absolute error was 0.18 eV (20% of the mean size) in rev-vdW-DF2, 0.33 (37%) in r²SCAN+rVV10, 0.18 (21%) in optB88-vdW and 0.27 (30%) in RPBE. These are too few for a pass.", "A lower arrangement may exist. A fragment that is no step's reactant has seldom had such a start.", "Of 161 random states and tops on covered faces, a search twice as long from another seed found one lower by over 0.1 eV for 29 (18%), by 1.12 eV at most, and only a higher one for 25. It found one for 1 of the 2 that had none.", "In 14 random cases with no spin in the narrower cells, VASP's r²SCAN+rVV10 gave the saddles' heights over their two ends within 0.008 eV of this program's on average (1.0% of their mean size), and 0.04 eV at worst."], "search": "The learned potential PET-MAD relaxed 124 starts, and then 160 changes to the lowest. Some were set aside, as one of the slab's atoms left its site (8 starts). Another learned potential relaxed the lowest again. DFT relaxed 5 of the proposed structures.", "reaction": "F(g) → F*", "its_energy_eV": {"covered": {"rev-vdW-DF2": -5.89, "r²SCAN+rVV10": -6.0, "optB88-vdW": -5.9, "RPBE": -5.18, "range": "0.82 eV, 14% of their mean size (0.11 eV without RPBE)", "signs": "agree"}, "clean": {"rev-vdW-DF2": -5.02, "r²SCAN+rVV10": -4.85, "optB88-vdW": -5.01, "RPBE": -4.68}}, "rise_from_the_clean_face_eV": {"rev-vdW-DF2": -0.87, "r²SCAN+rVV10": -1.15, "optB88-vdW": -0.89, "RPBE": -0.51, "range": "0.64 eV, 75% of their mean size (0.28 eV without RPBE)", "signs": "agree"}, "in_rev-vdW-DF2": {"bonded": "F to 1 Si and 1 Ti", "bonded_on_the_clean_face": "F to 1 Si", "bonds_to_the_slab_Å": {"F1–Si(s)": [1.7], "F1–Ti(s)": [2.17]}, "bader_charge_e": -0.84, "work_function_eV": {"the_layer_alone": 6.09, "with_it": 6.2}, "wavenumbers_cm-1": "224 317 507", "to_the_nearest_spectators_Å": ["F1–F(l) 2.51", "F1–F(l) 2.51", "F1–F(l) 2.52"], "structure_Å": "F1 0.00 0.00 -0.39; Ti(s) 0.71 1.05 -2.15; Si(s) 0.32 -1.63 -0.72; F(l) -1.16 -2.22 -0.23; F(l) 1.52 2.00 -0.32; F(l) 1.22 -1.99 0.55"}, "doubts": ["Some of these results are doubtful; see the notes after them."], "notes_on_the_results": {"doubts": ["F*, with the layer, moves an atom of the slab by about 1.84 Å, so it doesn't simply lie on the face as that was cut.", "The layer itself may not last. In rev-vdW-DF2 a structure of it in which one of the slab's atoms left its site lay 0.96 eV lower, and was set aside."]}, "run_times": ["a search for a fragment's layers with the learned potential PET-MAD (102 atoms): 4,499 s on 16 vCPUs (AMD EPYC).", "anneals by molecular dynamics, and relaxations with a learned potential, and not DFT (90 atoms): 86 s on one shared H100.", "relaxations with a learned potential, and not DFT, 2 runs (90 to 91 atoms): 2 s each on one shared H100.", "rev-vdW-DF2 relaxation of a slab in our DFT code, 10 runs (90 to 91 atoms): 73 to 214 s each on 16 vCPUs (AMD EPYC, Intel Xeon).", "rev-vdW-DF2 single point on a slab in our DFT code, with a search for lower electronic states, 5 runs (90 to 91 atoms): 27 to 615 s each on 16 vCPUs (AMD EPYC, Intel Xeon).", "a search for a fragment's poses with the learned potential PET-MAD (73 atoms): 71 s on 16 vCPUs (AMD EPYC).", "a search for a fragment's poses among spectators with the learned potential PET-MAD (91 atoms): 962 s on 16 vCPUs (Intel Xeon).", "r²SCAN+rVV10 single point on a slab in our DFT code, with a search for lower electronic states, 3 runs (90 to 91 atoms): 94 to 143 s each on 16 vCPUs (AMD EPYC).", "optB88-vdW single point on a slab in our DFT code, with a search for lower electronic states, 3 runs (90 to 91 atoms): 31 to 44 s each on 16 vCPUs (AMD EPYC).", "RPBE single point on a slab in our DFT code, with a search for lower electronic states, 3 runs (90 to 91 atoms): 30 to 39 s each on 16 vCPUs (AMD EPYC).", "rev-vdW-DF2 force constants of an adsorbate by finite differences in our DFT code (91 atoms): 232 s on 16 vCPUs (Intel Xeon)."]}